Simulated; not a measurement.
{"formula": "BeCdSn2As4", "space_group": "I-4", "property": "Mössbauer parameters", "of": {"nucleus": "119Sn"}, "method": {"name": "r²SCAN+rVV10", "program": "dft", "known_error": "In our tests its isomer shifts missed 27 measured ones by 0.12 mm/s on average, and its splittings were typically a quarter off, and too large for tin(II)."}, "notes": ["The parameters are for atoms at rest. Velocities are for the γ ray of 23.87 keV. The splitting has the sign of eQVzz, for the excited level's tabulated quadrupole moment Q of −132 mb (Stone, IAEA, INDC(NDS)-0833, 2021). A site's number counts its element's sites in the structure's order.", "The isomer shift is against CaSnO₃ or SnO₂, from the density at the nucleus by a straight line that is fitted to the measured shifts of 27 sites. How well it ranks similar crystals hasn't been tested.", "Spin–orbit coupling is left out, which can move the gradients at and beside Sn. In our tests it moved some heavy elements' by next to nothing, and Bi's in Bi₂Se₃ by over half.", "The remaining notes are on the crystal's structure and ground state.", "With spin–orbit coupling a gap in r²SCAN+rVV10 is usually too narrow, so it needn't be nearer the real one than the gap without."], "caution": "The crystal's structure or ground state is in some doubt; see the notes after the results.", "values": {"sites": {"Sn1": {"isomer_shift_mm_per_s": 1.82, "quadrupole_splitting_mm_per_s": -0.36, "Vzz_1e21_V_per_m2": 4.39, "asymmetry": 0, "Vzz_axis": "along c"}, "Sn2": {"isomer_shift_mm_per_s": 1.78, "quadrupole_splitting_mm_per_s": 0.23, "Vzz_1e21_V_per_m2": -2.79, "asymmetry": 0, "Vzz_axis": "along c"}}, "mean_isomer_shift_mm_per_s": 1.8}, "structure": {"cell": {"a": 5.817, "c": 11.733}, "sites": [["Be", "2a", 0, 0, 0], ["Cd", "2c", 0, 0.5, 0.25], ["Sn", "2b", 0, 0, 0.5], ["Sn", "2d", 0, 0.5, 0.75], ["As", "8g", 0.2238, 0.2248, 0.8854]], "relaxed_in": "r²SCAN+rVV10", "starting_structure": "a calculated one from the Open Quantum Materials Database"}, "ground_state": {"method": "r²SCAN+rVV10", "program": "dft", "energy_above_hull_meV_per_atom": 22, "magnetic_order": "none"}, "notes_on_the_results": {"notes": ["By Löwdin's projections, Sn1's valence shell holds 1.33 s and 2.20 p electrons, of which the p orbital along the axis of Vzz holds 0.72 electrons, and the two across it 0.74 each on average; Sn2's valence shell holds 1.30 s and 2.25 p electrons, of which the p orbital along the axis of Vzz holds 0.76 electrons, and the two across it 0.74 each on average. These counts move charge from anions to cations, so they compare only between sites with like neighbours, and to about 0.03 electron. In our tests an imbalance of under 0.2 electron followed the gradient poorly. In a few test crystals an s electron was worth about +3.6 mm/s of shift, and a p electron −0.4.", "The remaining notes are on the crystal's structure and ground state.", "In r²SCAN+rVV10, a gap as narrow as this crystal's is often half the real one, or less."]}, "run_times": {"this_property": ["r²SCAN+rVV10 single point with electric field gradients (8 atoms, 200 k-points): 24 s on 4 vCPUs (AMD EPYC).", "r²SCAN+rVV10 single point (8 atoms, 200 k-points): 22 s on 4 vCPUs (AMD EPYC).", "Together these used 3.1 vCPU-minutes."]}}